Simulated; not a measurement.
{"formula": "AgPbBiSe3", "space_group": "P2_1/m", "property": "Bader charges", "method": {"name": "r²SCAN+rVV10, with Bader's analysis of the density", "program": "our DFT code", "known_error": "In our tests on over 100 crystals, our DFT code's and VASP's mean charges of an element differed by 0.01 e in the median, and by about 0.3 e at most, in perchlorates, where our DFT code's match a calculation with all the electrons."}, "notes": ["Sites are numbered by element in the order of the structure's list, and are given only where an element's atoms differ by 0.05 e or more.", "A Bader charge is not an oxidation state: in a salt it's usually smaller, and in an alloy it also counts how the atoms share the space.", "Our own script averages the atoms' charges, and gives any maximum of the density on a bond between two like atoms of a non-metal or metalloid to those atoms.", "The values leave out spin–orbit coupling.", "The remaining notes are on the crystal's structure and ground state.", "The ground state's two gaps alone don't show whether spin–orbit coupling has inverted the bands.", "r²SCAN+rVV10 puts Cu's and Ag's filled d levels too high, so such a compound's gap is typically 0.6 to 1.1 eV too narrow, and can close.", "With spin–orbit coupling a gap in r²SCAN+rVV10 is usually too narrow, unless the bands are inverted, so it needn't be nearer the real one than the gap without."], "values": {"mean_charges_e": {"Ag": 0.21, "Pb": 0.99, "Bi": 1.14, "Se": -0.78}, "charges_of_unlike_sites_e": {"Se1": -0.78, "Se2": -0.83, "Se3": -0.74}, "mean_basin_volumes_Å3": {"Ag": 18.9, "Pb": 25.4, "Bi": 23.1, "Se": 30.6}}, "structure": {"cell": {"a": 8.441, "b": 4.151, "c": 9.297, "beta": 102.26}, "sites": [["Ag", "2e", 0.0792, 0.25, 0.0883], ["Pb", "2e", 0.2035, 0.25, 0.7655], ["Bi", "2e", 0.6813, 0.25, 0.6477], ["Se", "2e", 0.0898, 0.25, 0.3785], ["Se", "2e", 0.5711, 0.25, 0.3372], ["Se", "2e", 0.7399, 0.25, 0.9888]], "relaxed_in": "r²SCAN+rVV10", "starting_structure": "a calculated one from the Alexandria database"}, "ground_state": {"method": "r²SCAN+rVV10", "program": "our DFT code", "energy_above_hull_meV_per_atom": 43, "magnetic_order": "none"}, "run_times": {"this_property": ["Our DFT code, r²SCAN+rVV10 single point with Bader charges (12 atoms, 120 k-points): 17 s on 16 vCPUs (Intel Xeon)."]}}